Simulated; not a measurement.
{"subject": "ZnO with Nb on 1.39% of the Zn sites (5.9×10²⁰ cm⁻³)", "series": ["Dopants on 1.39% of the Zn sites of ZnO (5.9×10²⁰ cm⁻³)", "Nb on Zn in ZnO"], "host": {"name": "ZnO", "space_group": "P6_3mc", "conventional_vectors_ang": {"a": [3.235, 0.0, 0.0], "b": [-1.618, 2.802, 0.0], "c": [0.0, 0.0, 5.212]}, "about": "Its lattice was relaxed beforehand in our DFT code, with r²SCAN.", "conduction_edge_at": "Γ", "valence_edge_at": "Γ"}, "cell": {"about": "One neutral dopant in a periodic cell with the undoped lattice, so the dopants form an ordered array, all of them substitutional, with no pairs, clusters or compensating defects. It doesn't show whether so much can be dissolved, or how much of it would be active in a real sample. In particular, one neutral dopant can't form a negative DX centre by taking another's electron.", "formula": "Zn71O72Nb", "nearest_dopants_apart_ang": 11.2, "vectors_ang": [[-9.706, -5.604, 0.0], [-9.706, 5.604, 0.0], [0.0, 0.0, -15.635]]}, "structure": {"method": "r²SCAN in VASP 6.6.1 (our patched build), on a k-mesh of 3×3×3, through Γ, with our own optimiser. PBEsol first relaxed 7 starts with no symmetry in a cell of 72 atoms: the dopant on its site, with its neighbours moved out or in, with a bond broken in either of two ways, and shaken. r²SCAN then relaxed the lowest few there, each with the symmetry that it nearly had, and the best once more with no symmetry and a bond stretched. That search was repeated in a cell of 32 atoms, where free electrons cost more, and its best form, if new, was tried too. The lowest, and up to five others that might be lower at this concentration, were then relaxed in this cell. A form with less symmetry is taken only if it's lower by about 0.03 eV. In r²SCAN, a dopant whose valence differs from the replaced atom's began with a moment, and unless one is given lost it, or was lower without it. A hybrid's own relaxation, which wasn't run, might trap a carrier that this leaves free.", "known_error": "The search can miss a lower form for a dopant with two or more spare electrons. ", "site": "Zn site, beside 4 O", "point_group": "m", "keeps_the_site's_symmetry": false, "dopant's_move_ang": 0.31, "bonds_ang": ["O 1.918", "O 1.918", "O 1.989", "O 2.026"], "moment_bohr_magnetons": 1.02, "the_replaced_atom's_bonds_ang": ["O 1.971", "O 1.971", "O 1.971", "O 1.978"], "atoms_near_the_dopant_ang": ["Nb 0.000 0.000 0.000", "O -0.135 1.887 -0.317", "O 1.566 -1.060 -0.317", "O -1.696 -0.979 -0.343", "O -0.067 -0.039 2.024", "O -0.068 -0.039 -2.636", "Zn -0.090 1.933 -2.443", "Zn 1.629 -1.045 -2.443", "Zn -1.784 -1.030 -2.407", "Zn 1.601 2.845 0.324", "Zn 3.264 -0.036 0.324", "Zn 1.555 -2.998 0.344", "Zn -1.819 2.846 0.344", "Zn -3.390 -0.042 0.317", "Zn -1.732 -2.915 0.317", "Zn -0.083 1.837 2.907", "Zn 1.550 -0.990 2.907", "Zn -1.695 -0.978 2.890", "O 3.112 1.797 -0.338", "O -0.098 -3.773 -0.339", "O -3.317 1.802 -0.339", "O 1.531 2.749 2.268", "O 3.146 -0.049 2.268", "O 1.527 -2.851 2.287", "O -1.706 2.748 2.287", "O -3.306 -0.047 2.269", "O -1.694 -2.840 2.269"], "other_forms": [{"energy_over_it_eV": 0.13, "site": "Zn site, beside 4 O", "point_group": "3m", "keeps_the_site's_symmetry": true, "dopant's_move_ang": 0.28, "bonds_ang": ["O 1.967", "O 1.967", "O 1.967", "O 2.044"], "moment_bohr_magnetons": 1.3}], "notes": ["Another site or form lies close, and the other methods might prefer it."]}, "lattice_strain": {"method": "r²SCAN in VASP 6.6.1 (our patched build): the doped cell's stress, less the undoped cell's and corrected for the plane waves' cutoff and the forces left on its atoms, over the host's stiffness. This is the strain that would free the cell, to first order, averaged over the dopant's orientations. It includes the free carriers' own effect. The bands below are at the undoped lattice, and the gap's further change is the undoped host's under this strain, in r²SCAN.", "known_error": "Against measured lattices, for 17 dopants in Si, Ge, diamond, GaAs, GaSb and two oxides, the median error in the strain over the dopants' density was 0.25 Å³, or 9%, with every sign right, which passed our check. In those oxides, Nb's in SrTiO₃ was 1% too large, and Sn's in In₂O₃ 37% too small. It has no layered host.", "mean_linear_strain_percent": 0.228, "by_axis_percent": {"across c": 0.378, "along c": -0.071}, "linear_strain_over_the_dopants'_density_ang3": 3.88, "gap's_further_change_eV": -0.005}, "bands": {"method": "Each method is a self-consistent run in VASP 6.6.1 (our patched build) on the structure above, with a Gaussian smearing of 0.08 eV and no spin–orbit coupling. Our own script unfolds its orbitals by projecting them on the host's Bloch states. A doped cell's band edge is where most of the weight of the host's edge state has gone, so the dopant's own states may lie in the gap beyond it. Where the dopant splits degenerate states, an edge or valley is the mean of those that fold onto one k-point of the cell. Changes are from the same cell with no dopant, and an edge's own shift is against the mean potential at the cores of the host's atoms beyond the dopant's neighbours. A share on an atom is that of the weight within all the atoms' spheres. Carriers count as free where over half of their orbital (or 35%, if that gives a whole number of them) lies on the host's few states nearest the edge, or nearly all on its nearest dozen, and the edge itself holds some. Two filled orbitals that share one such state evenly count as one. The plane waves reach 430 eV, with the PAW files Nb_sv, O_GW and Zn_GW. The undoped host's Fermi surface for that many carriers comes from fine k-meshes of its primitive cell, in the same method, at 0 K, and gives the rigid bands' values. The unfolded band's shift and slope at one pair of k-points then give the values with the dopant, and those with the same carriers in a uniform background in its place. Those points lie away from the array's Bragg planes, on HSE06's surface for the nearest of 0.5, 1, 2 or 3 carriers in the cell. An ordered array also slows an orbital just by mixing in the host's states that it folds nearby, as a random alloy wouldn't. So the slope is divided by that which the same mixture of up to 14 of the nearest would have in the rigid bands. The Fermi level and the edges keep the array's repulsion between those states, except among nearly level ones, whose mean is taken. The optical mass is ne²/ε₀ωp², with ωp unscreened, so a measured plasma edge lies lower by about √ε∞. It has no enhancement by phonons. None of these functionals has the carriers' dynamical screening, which narrows a real doped crystal's gap, and only the hybrid has part of their exchange. The absorption edge is the lowest vertical transition that the carriers don't block, whether or not it's allowed, with no excitons or band tails. The band that holds no carriers is taken to shift as its edge does. The array folds host states near the conduction edge onto each other, and the dopant's self-consistent potential mixes them. The scattering potential is the root-mean-square matrix element between those that first become nearly level, about 0.54 eV from the edge and 0.40 Å⁻¹ apart, times the cell's volume. Where a second band is nearly level at the same wavevector, the mean includes the element with it too, which may be zero by symmetry. In the Born approximation the rate of scattering between them goes as its square. It isn't a mobility, and says nothing of scattering between other states. It's left out where the dopant mixes them strongly with further levels. Levels are from the doped cell's valence edge, and their ranges are over the k-points that were run. The dopant's own are the states with over a quarter of their weight on it, within the energies that were looked at.", "known_error": "The masses missed our check against measured plasma energies: for 10 pairs of host and dopant, HSE06's median error was 32%, and the meta-GGAs' 19 to 34%. In HSE06, Mo in In₂O₃ got no mass, and counts as a miss. P in Ge was within 1%, Sn in In₂O₃ about 10% too light, C in GaAs 45% too heavy, and Nb in SrTiO₃ 65% too light. Two labs' masses for Al in ZnO themselves differ by a factor of 1.8. The rise of the absorption edge, or of the Fermi level over the valence edge, missed our check: for 10 donors in oxides and GaN, HSE06's was always above the measured one, by a median of 0.24 eV, or 82%, and the meta-GGAs' by 0.23 to 0.29 eV. It had the right order in 39 of the 41 pairs of one lab's samples that differ by over 0.05 eV. The gap's narrowing by carriers missed our check: for Si in β-Ga₂O₃ and Zn in GaAs, HSE06 gave only about 12% of that inferred from measurements, and the meta-GGAs about 5%. Which of a dopant's carriers are bound, and its own levels, weren't checked against measurements, and one dopant in a cell can't be a mixture of charge states. Mo on 6.25% of In₂O₃'s In sites has no free electrons here in HSE06, though measured Mo-doped films have 2 to 5×10²⁰ cm⁻³. In our tests on F in ZnO and Al in Si, a cutoff of 620 eV with finer grids moved the meta-GGAs' change of gap, Fermi level and mass by at most 1%. For Al in 54 atoms of Si, a finer k-mesh moved HSE06's by 3%, 1% and under 1%. The array's shape matters. For 147 dopants in two shapes of cell, scaled to one concentration, r²SCAN's change of gap differed by a median of 0.012 eV (28% of it), and for one in ten by over 0.04 eV, or more than its own size. Between two shapes of cell, for 120 donors and acceptors in r²SCAN, the dopant's effect on the Fermi level differed by a median of 0.006 eV (2% of its depth), and for one in ten by over 0.04 eV (9%). Its effect on the mass differed by under 4% of the mass for nine in ten. ", "r²SCAN, a meta-GGA": {"k_mesh": "3×3×3, through Γ", "spin": "It was started with a moment, and the array's moments are all parallel. An edge's level is the two spins' mean.", "outcome": "Each dopant gives 2 free electrons to the host's conduction band, or 1.2×10²¹ cm⁻³.", "moment_bohr_magnetons": {"cell": 1.02, "in_the_dopant's_sphere": 0.76, "in_its_neighbours'": 0.04}, "undoped_gap_eV": 1.232, "gap_change_eV": -0.018, "conduction_edge": {"shift_eV": -0.029, "weight_kept_percent": 98, "on_the_dopant_percent": 0.6, "minority_spin_over_majority_eV": 0.01}, "valence_edge": {"shift_eV": -0.011, "weight_kept_percent": 91, "on_the_dopant_percent": 0.0, "split_in_the_majority_spin_between": [{"shift_eV": -0.296, "weight_percent": 16}, {"shift_eV": 0.051, "weight_percent": 74}], "minority_spin_over_majority_eV": 0.001}, "free_electrons": {"with_the_dopant": {"fermi_level_above_the_conduction_edge_eV": 1.201, "fermi_level_above_the_valence_edge_eV": 2.415, "absorption_edge's_rise_eV": 1.316, "optical_mass_in_electron_masses": 0.477, "unscreened_plasma_energy_eV": 1.84}, "undoped_in_a_uniform_background": {"gap_change_eV": -0.025, "fermi_level_above_the_conduction_edge_eV": 1.222, "absorption_edge's_rise_eV": 1.332, "optical_mass_in_electron_masses": 0.469, "unscreened_plasma_energy_eV": 1.86}, "undoped_with_rigid_bands": {"fermi_level_above_the_conduction_edge_eV": 1.216, "absorption_edge's_rise_eV": 1.35, "optical_mass_in_electron_masses": 0.47, "optical_mass_by_axis": {"across c": 0.477, "along c": 0.457}, "unscreened_plasma_energy_eV": 1.86, "states_at_the_fermi_level_per_eV_cm3": 2e+21}, "rigid_bands'_change_with_spin_orbit_coupling": {"fermi_level's_depth_eV": 0.001, "optical_mass_percent": 0}}, "band_at_the_fermi_surface": {"slope_over_the_undoped_band's": 0.99, "with_only_the_seven_nearest_put_down_to_the_array": 0.98, "with_the_array's_own_slowing": 0.98, "weight_kept_percent": 97, "on_the_dopant_percent": 0.8, "mostly_in_its_shell": "d", "on_the_replaced_atom_when_undoped_percent": 0.6}, "scattering_potential_for_electrons_eV_ang3": 44.0, "dopant's_own_levels": [{"shell": "d", "lies": "in the conduction band", "spin": "majority", "mean_eV": 1.89, "range_eV": [1.87, 1.9], "filled_percent": 100, "on_the_dopant_percent": 73}, {"shell": "d", "lies": "in the conduction band", "spin": "majority", "mean_eV": 2.74, "range_eV": [2.69, 2.76], "filled_percent": 0, "on_the_dopant_percent": 70}, {"shell": "d", "lies": "in the conduction band", "spin": "majority", "mean_eV": 2.77, "range_eV": [2.76, 2.83], "filled_percent": 0, "on_the_dopant_percent": 71}, {"shell": "d", "lies": "in the conduction band", "spin": "minority", "mean_eV": 3.23, "range_eV": [3.11, 3.32], "filled_percent": 0, "on_the_dopant_percent": 68}, {"shell": "d", "lies": "in the conduction band", "spin": "majority", "mean_eV": 4.18, "range_eV": [3.84, 4.55], "filled_percent": 0, "on_the_dopant_percent": 47}, {"shell": "d", "lies": "in the conduction band", "spin": "minority", "mean_eV": 4.24, "range_eV": [3.76, 4.76], "filled_percent": 0, "on_the_dopant_percent": 48}], "energies_looked_at_eV": [-1.1, 4.7]}, "TASK, a meta-GGA made for band gaps": {"k_mesh": "3×3×3, through Γ", "spin": "It was started with a moment, and the array's moments are all parallel. An edge's level is the two spins' mean.", "outcome": "Each dopant gives 2 free electrons to the host's conduction band, or 1.2×10²¹ cm⁻³.", "moment_bohr_magnetons": {"cell": 1.29, "in_the_dopant's_sphere": 1.04, "in_its_neighbours'": -0.03}, "undoped_gap_eV": 2.066, "gap_change_eV": -0.033, "conduction_edge": {"shift_eV": -0.048, "weight_kept_percent": 98, "on_the_dopant_percent": 0.6, "minority_spin_over_majority_eV": 0.022}, "valence_edge": {"shift_eV": -0.015, "weight_kept_percent": 93, "on_the_dopant_percent": 0.0, "split_in_the_majority_spin_between": [{"shift_eV": -0.293, "weight_percent": 13}, {"shift_eV": 0.031, "weight_percent": 79}], "minority_spin_over_majority_eV": 0.001}, "free_electrons": {"undoped_in_a_uniform_background": {"gap_change_eV": -0.061, "fermi_level_above_the_conduction_edge_eV": 1.149, "absorption_edge's_rise_eV": 1.226, "optical_mass_in_electron_masses": 0.458, "unscreened_plasma_energy_eV": 1.88}, "undoped_with_rigid_bands": {"fermi_level_above_the_conduction_edge_eV": 1.139, "absorption_edge's_rise_eV": 1.277, "optical_mass_in_electron_masses": 0.46, "optical_mass_by_axis": {"across c": 0.467, "along c": 0.446}, "unscreened_plasma_energy_eV": 1.88, "states_at_the_fermi_level_per_eV_cm3": 2e+21}}, "scattering_potential_for_electrons_eV_ang3": 26.0, "dopant's_own_levels": [{"shell": "d", "lies": "in the conduction band", "spin": "majority", "mean_eV": 2.48, "range_eV": [2.48, 2.49], "filled_percent": 100, "on_the_dopant_percent": 76}, {"shell": "d", "lies": "in the conduction band", "spin": "majority", "mean_eV": 3.16, "range_eV": [3.15, 3.17], "filled_percent": 29, "on_the_dopant_percent": 76}, {"shell": "d", "lies": "in the conduction band", "spin": "minority", "mean_eV": 4.77, "range_eV": [4.42, 5.02], "filled_percent": 0, "on_the_dopant_percent": 56}, {"shell": "d", "lies": "in the conduction band", "spin": "majority", "mean_eV": 4.97, "range_eV": [4.68, 5.18], "filled_percent": 0, "on_the_dopant_percent": 51}], "energies_looked_at_eV": [-1.1, 5.5], "notes": ["We couldn't follow the unfolded band at the sampled k-points, where the dopant mixes strongly with it or another band crosses it, so it's given no Fermi level or mass."]}, "LAK, a meta-GGA made for gaps and bonding": {"k_mesh": "3×3×3, through Γ", "spin": "It was started with a moment, and the array's moments are all parallel. An edge's level is the two spins' mean.", "outcome": "Each dopant gives 2 free electrons to the host's conduction band, or 1.2×10²¹ cm⁻³.", "moment_bohr_magnetons": {"cell": 1.07, "in_the_dopant's_sphere": 0.8, "in_its_neighbours'": 0.05}, "undoped_gap_eV": 1.463, "gap_change_eV": -0.005, "conduction_edge": {"shift_eV": -0.016, "weight_kept_percent": 98, "on_the_dopant_percent": 0.7, "minority_spin_over_majority_eV": 0.01}, "valence_edge": {"shift_eV": -0.011, "weight_kept_percent": 91, "on_the_dopant_percent": 0.0, "split_in_the_majority_spin_between": [{"shift_eV": -0.295, "weight_percent": 16}, {"shift_eV": 0.05, "weight_percent": 74}], "minority_spin_over_majority_eV": 0.001}, "free_electrons": {"with_the_dopant": {"fermi_level_above_the_conduction_edge_eV": 1.164, "fermi_level_above_the_valence_edge_eV": 2.622, "absorption_edge's_rise_eV": 1.292, "optical_mass_in_electron_masses": 0.478, "unscreened_plasma_energy_eV": 1.84}, "undoped_in_a_uniform_background": {"gap_change_eV": -0.009, "fermi_level_above_the_conduction_edge_eV": 1.185, "absorption_edge's_rise_eV": 1.309, "optical_mass_in_electron_masses": 0.469, "unscreened_plasma_energy_eV": 1.86}, "undoped_with_rigid_bands": {"fermi_level_above_the_conduction_edge_eV": 1.181, "absorption_edge's_rise_eV": 1.315, "optical_mass_in_electron_masses": 0.469, "optical_mass_by_axis": {"across c": 0.475, "along c": 0.458}, "unscreened_plasma_energy_eV": 1.86, "states_at_the_fermi_level_per_eV_cm3": 2e+21}}, "band_at_the_fermi_surface": {"slope_over_the_undoped_band's": 0.98, "with_only_the_seven_nearest_put_down_to_the_array": 0.98, "with_the_array's_own_slowing": 0.98, "weight_kept_percent": 96, "on_the_dopant_percent": 1.2, "mostly_in_its_shell": "d", "on_the_replaced_atom_when_undoped_percent": 0.6}, "scattering_potential_for_electrons_eV_ang3": 48.0, "dopant's_own_levels": [{"shell": "d", "lies": "in the conduction band", "spin": "majority", "mean_eV": 1.81, "range_eV": [1.8, 1.81], "filled_percent": 100, "on_the_dopant_percent": 75}, {"shell": "d", "lies": "in the conduction band", "spin": "majority", "mean_eV": 2.8, "range_eV": [2.79, 2.81], "filled_percent": 3, "on_the_dopant_percent": 75}, {"shell": "d", "lies": "in the conduction band", "spin": "majority", "mean_eV": 2.82, "range_eV": [2.81, 2.88], "filled_percent": 1, "on_the_dopant_percent": 71}, {"shell": "d", "lies": "in the conduction band", "spin": "minority", "mean_eV": 3.44, "range_eV": [3.32, 3.52], "filled_percent": 0, "on_the_dopant_percent": 69}, {"shell": "d", "lies": "in the conduction band", "spin": "majority", "mean_eV": 4.33, "range_eV": [4.02, 4.75], "filled_percent": 0, "on_the_dopant_percent": 46}, {"shell": "d", "lies": "in the conduction band", "spin": "minority", "mean_eV": 4.43, "range_eV": [3.92, 4.96], "filled_percent": 0, "on_the_dopant_percent": 48}], "energies_looked_at_eV": [-1.1, 5.0]}, "no_result": {"HSE06": "It wasn't run in this cell."}, "agreement": "The methods agree on the number of free carriers. At the undoped lattice the gap narrows in r²SCAN and TASK, and changes by no more than 0.01 eV in LAK. Against the rigid bands', the optical mass changes by no more than 8% in r²SCAN and LAK."}, "run_times": ["PBEsol relaxation of a doped cell in VASP, 7 runs (72 atoms): 864 to 1,727 s each on 16 vCPUs (AMD EPYC, Intel Xeon).", "r²SCAN relaxation of a doped cell in VASP, 17 runs (32 to 144 atoms): 1,196 to 18,736 s each on 32 vCPUs (AMD EPYC, Intel Xeon).", "PBEsol relaxation of a doped cell in VASP, 7 runs (32 atoms): 248 to 550 s each on 8 vCPUs (AMD EPYC, Intel Xeon).", "r²SCAN relaxation of a doped cell in VASP, 4 runs (32 atoms): 839 to 2,904 s each on 16 vCPUs (AMD EPYC).", "r²SCAN bands of the doped cell in VASP (144 atoms): 5,945 s on 32 vCPUs (AMD EPYC).", "r²SCAN bands of the undoped cell in VASP (144 atoms): 1,624 s on 32 vCPUs (AMD EPYC).", "r²SCAN bands of the undoped cell with carriers in a uniform background in VASP (144 atoms): 2,661 s on 32 vCPUs (AMD EPYC).", "TASK bands of the doped cell in VASP (144 atoms): 10,790 s on 32 vCPUs (AMD EPYC).", "TASK bands of the undoped cell in VASP (144 atoms): 3,917 s on 32 vCPUs (AMD EPYC).", "TASK bands of the undoped cell with carriers in a uniform background in VASP (144 atoms): 2,186 s on 32 vCPUs (Intel Xeon).", "LAK bands of the doped cell in VASP (144 atoms): 7,191 s on 32 vCPUs (Intel Xeon).", "LAK bands of the undoped cell in VASP (144 atoms): 1,735 s on 32 vCPUs (AMD EPYC).", "LAK bands of the undoped cell with carriers in a uniform background in VASP (144 atoms): 2,028 s on 32 vCPUs (AMD EPYC).", "r²SCAN stress of the doped cell in VASP (144 atoms): 13,757 s on 32 vCPUs (AMD EPYC).", "r²SCAN stress of the undoped cell in VASP (144 atoms): 1,878 s on 32 vCPUs (Intel Xeon)."]}